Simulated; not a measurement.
{"material": "amorphous SiO₂/largely crystalline HfO₂ with an oxide layer of 50% Dy and 50% Li", "family": "dipole layers between amorphous silica and largely crystalline hafnia", "design": {"dopant": "Li", "codopant": "Dy", "share": 50}, "added_cations_1e14_per_cm2": {"Dy": 3.63, "Li": 3.63}, "method": "Learned potentials made this structure. NEP89 quenched the two films, and PET-MAD relaxed them, and then, with every mass set to 25 u, melted the middle of the stack at 5000 K, held it at 3200 K for 4.5 ps, cooled it to 1400 K in 9 ps and then to 100 K, and relaxed it. r²SCAN in our DFT code at 500 eV (PAW, Γ point, dipole correction) then relaxed it for up to 12 steps, towards 0.12 eV/Å. Atoms tagged 0 stayed where the potentials put them, and those tagged 2 moved as one body. The undoped stacks' and crystalline oxides' values were calculated beforehand in our DFT code, with the same PAW files. A threshold shift is the vacuum step of a blank, which is the same stack with a layer of HfO₂, less this stack's. The learned potential is poor for open 4f shells, so it melted Y in place of Dy, and only the DFT relaxation tells the two apart. There Dy is trivalent, with its 4f electrons held in the core, so their levels are left out of the gap.", "check_against_measurements": "This method missed its check: for six elements, differences between mean shifts were 0.32 V off, where 0.25 was allowed and predicting no change gives 0.44. That supports a large change's direction, and not its size. The other quantities are unchecked. Measured with Dy alone, in other stacks: about −0.25 V from a 1 nm cap, of which an unknown share reached the interface (Van Elshocht et al., Journal of Vacuum Science and Technology B 27, 209, 2009). No measured shift was compared for Li.", "limits": "There is no silicon channel, gate metal or fixed charge, and the layer was put at the interface by hand. The potentials have no explicit long-range electrostatics. PET-MAD's energies favour large dipoles more than r²SCAN's do, so it probably exaggerates differences between layers. The slab's free faces can set its gap. The melt's height is fixed by an assumed volume for each oxide, which the added thickness mostly repeats.", "note": "This is one small glass. Its step scatters from glass to glass by 0.6 to 1.2 V, depending on the layer, so only the mean of many is a prediction. A state's shares are as our DFT code divides it among the atoms, and another division would give other shares.", "caution": "Some of these results are doubtful; see the notes after them.", "zero_of_the_shifts": "The blank only adds HfO₂ to HfO₂, which should shift nothing, yet its vacuum step lies 0.26 ± 0.05 V from that of the stack with no layer, for an unknown cause. So the zero of these shifts is unsure by about that much, and those from the blank were mostly more negative than the measured ones.", "threshold_shift_of_all_cells_V": {"mean": -0.614, "standard_error": 0.071, "cells": 128, "mean_from_the_stack_with_no_layer": -0.349}, "r2SCAN": {"vacuum_step_hafnia_less_silica_eV": -0.154, "slab_gap_eV": 3.987, "highest_filled_state_shares": {"Si": 0.0, "O": 0.94, "Hf": 0.01, "Li": 0.0, "Dy": 0.05}, "lowest_empty_state_shares": {"Si": 0.01, "O": 0.45, "Hf": 0.54, "Li": 0.0, "Dy": 0.0}, "threshold_shift_V": -0.467, "largest_force_left_eV_per_angstrom": 0.062, "dopants": {"Dy": {"effective_coordination_number": 4.46, "oxygen_bond_angstrom": 2.208, "share_of_its_oxygens_on_Si": 0.5, "share_of_its_oxygens_on_Hf": 0.61}, "Li": {"effective_coordination_number": 3.5, "oxygen_bond_angstrom": 1.992, "share_of_its_oxygens_on_Si": 0.4, "share_of_its_oxygens_on_Hf": 0.67}}, "Si_O_Si_bridges": 41, "oxygens_on_one_Si": 14, "O_O_bonds": 0}, "structure_from_the_learned_potentials": {"cell_angstrom": [10.5, 10.5, 29.0], "elements": "Si O O Si Si O O O O Si O O O Si O Si O Si O O O O Si O Si Si Si Si O O Si O O O Si Si Si Si O O O O Si O O O Si O O O O O O O O Si O O O O O O O O O Si O Si O Si O Si O O O Hf O O Hf O Hf Hf Hf O O Hf Hf O Hf O O O Hf O Hf O O O O O Hf Hf O O Hf O Hf O O O O O O Hf Hf O O Hf O O O O O Hf O Hf O O O Hf O Hf O O O Hf Hf O O Hf O O O O O O O Li Li Dy O O O O Li Dy Dy Li Dy O", "tags": "0111101011101010110111000111001100110100100001010011111111011110001000012122112121212112222112111121222122111121111221221211222222122112121121211111111111111111", "positions_angstrom": [[6.169, 8.598, 8.781], [7.955, 10.309, 13.319], [9.95, 3.156, 10.098], [0.469, 8.522, 11.77], [7.978, 5.734, 11.77], [3.147, 6.063, 7.022], [1.97, 4.244, 17.57], [7.966, 6.501, 6.279], [5.222, 7.212, 12.695], [9.428, 9.986, 13.926], [10.192, 5.48, 14.975], [3.481, 0.656, 8.442], [6.665, 4.858, 11.368], [1.668, 5.991, 7.712], [5.609, 1.062, 15.338], [1.436, 3.488, 6.413], [2.628, 8.922, 14.249], [8.706, 3.128, 16.708], [7.749, 8.847, 8.973], [8.148, 5.688, 13.372], [5.321, 1.025, 10.41], [1.113, 7.013, 11.714], [9.06, 3.06, 6.759], [9.16, 4.525, 7.403], [2.323, 1.757, 8.63], [10.328, 3.825, 11.577], [5.821, 3.742, 12.323], [2.351, 6.667, 10.72], [2.502, 4.258, 5.4], [5.231, 5.897, 5.622], [8.788, 7.878, 9.757], [9.44, 5.176, 11.176], [0.892, 1.212, 9.151], [1.892, 6.64, 9.192], [4.718, 8.248, 11.593], [9.11, 4.625, 14.185], [6.396, 6.218, 6.766], [2.827, 9.906, 12.979], [6.425, 4.864, 7.703], [9.197, 1.808, 7.792], [9.007, 9.537, 15.433], [5.918, 7.503, 7.622], [6.14, 3.351, 7.126], [2.119, 2.193, 7.077], [5.834, 2.175, 8.196], [2.861, 2.914, 9.645], [3.899, 4.96, 6.049], [1.657, 9.621, 11.856], [10.445, 3.09, 5.818], [4.702, 3.563, 6.377], [5.726, 8.402, 10.336], [1.432, 3.642, 11.719], [3.151, 5.308, 10.897], [9.738, 3.556, 13.067], [3.368, 7.868, 10.827], [2.95, 3.724, 11.056], [4.319, 3.319, 11.799], [8.884, 0.868, 10.196], [7.493, 2.953, 6.244], [1.583, 2.714, 15.308], [7.979, 7.143, 10.972], [10.067, 8.624, 10.392], [4.03, 9.101, 17.677], [9.209, 6.753, 8.61], [0.376, 6.528, 6.792], [5.028, 0.92, 8.86], [10.041, 8.734, 13.073], [9.854, 1.72, 9.275], [5.696, 10.062, 8.36], [9.309, 6.097, 7.162], [1.32, 4.409, 7.773], [1.49, 1.216, 14.662], [7.389, 10.093, 21.782], [0.404, 10.091, 18.259], [2.136, 2.358, 23.548], [5.64, 3.729, 22.073], [4.014, 6.041, 18.725], [4.339, 9.666, 12.36], [3.891, 6.313, 23.175], [2.203, 8.888, 19.94], [2.139, 3.728, 22.075], [4.092, 10.236, 19.373], [9.138, 8.979, 22.075], [5.605, 1.026, 19.381], [5.642, 5.167, 23.599], [7.189, 2.167, 19.465], [0.385, 8.088, 19.029], [7.388, 7.567, 21.591], [0.391, 6.314, 23.175], [0.386, 7.566, 21.591], [9.139, 7.609, 23.548], [5.57, 8.885, 19.958], [2.584, 8.802, 16.269], [5.641, 10.418, 23.598], [0.243, 4.276, 19.079], [3.391, 6.948, 16.01], [4.107, 2.853, 17.486], [8.967, 3.722, 19.971], [2.136, 7.608, 23.55], [0.492, 2.308, 18.418], [2.138, 8.978, 22.077], [7.391, 6.314, 23.174], [3.884, 7.566, 21.592], [2.604, 0.939, 13.5], [0.389, 1.065, 23.173], [0.389, 10.092, 21.785], [0.414, 0.892, 19.738], [3.031, 5.356, 14.011], [2.128, 3.884, 20.019], [7.183, 9.805, 17.627], [0.385, 2.316, 21.589], [8.868, 0.959, 19.276], [5.365, 5.28, 16.24], [4.719, 6.187, 14.373], [7.462, 8.452, 19.156], [9.139, 10.417, 23.599], [3.883, 2.316, 21.589], [2.189, 2.199, 17.283], [0.391, 4.843, 21.786], [2.14, 10.416, 23.599], [5.738, 7.851, 15.523], [5.636, 2.359, 23.544], [8.178, 3.733, 15.236], [5.17, 6.928, 17.262], [2.142, 5.166, 23.6], [3.89, 1.065, 23.173], [9.136, 2.359, 23.544], [3.89, 4.842, 21.785], [5.637, 7.608, 23.547], [9.14, 3.73, 22.073], [5.612, 4.388, 13.809], [7.39, 1.065, 23.171], [3.888, 10.092, 21.785], [1.946, 0.403, 16.058], [2.524, 1.018, 19.068], [5.639, 8.98, 22.074], [3.874, 4.146, 19.056], [7.385, 2.318, 21.588], [9.608, 4.296, 17.341], [9.128, 10.267, 17.319], [9.14, 5.168, 23.599], [9.132, 8.168, 17.806], [7.39, 4.845, 21.783], [0.102, 6.183, 19.065], [9.221, 1.624, 16.478], [9.239, 8.904, 20.072], [6.807, 2.508, 12.453], [9.449, 6.399, 16.974], [3.476, 7.359, 19.865], [6.64, 9.798, 15.26], [6.816, 6.734, 18.481], [1.177, 7.779, 17.104], [0.068, 0.658, 14.07], [7.282, 2.965, 17.546], [7.234, 5.214, 19.745], [5.756, 3.087, 15.763], [7.141, 0.733, 11.43], [9.04, 4.686, 9.385], [1.741, 5.335, 15.65], [5.763, 3.794, 19.89]]}, "structure_after_r2SCAN": {"cell_angstrom": [10.5, 10.5, 29.0], "elements": "Si O O Si Si O O O O Si O O O Si O Si O Si O O O O Si O Si Si Si Si O O Si O O O Si Si Si Si O O O O Si O O O Si O O O O O O O O Si O O O O O O O O O Si O Si O Si O Si O O O Hf O O Hf O Hf Hf Hf O O Hf Hf O Hf O O O Hf O Hf O O O O O Hf Hf O O Hf O Hf O O O O O O Hf Hf O O Hf O O O O O Hf O Hf O O O Hf O Hf O O O Hf Hf O O Hf O O O O O O O Li Li Dy O O O O Li Dy Dy Li Dy O", "tags": "0111101011101010110111000111001100110100100001010011111111011110001000012122112121212112222112111121222122111121111221221211222222122112121121211111111111111111", "positions_angstrom": [[6.169, 8.598, 8.781], [7.957, 10.255, 13.274], [9.954, 3.163, 10.065], [0.5, 8.496, 11.707], [8.0, 5.709, 11.74], [3.147, 6.063, 7.022], [2.037, 4.128, 17.459], [7.966, 6.501, 6.279], [5.238, 7.123, 12.632], [9.438, 9.927, 13.848], [10.193, 5.441, 14.934], [3.481, 0.656, 8.442], [6.694, 4.837, 11.309], [1.668, 5.991, 7.712], [5.621, 0.934, 15.26], [1.436, 3.488, 6.413], [2.621, 8.844, 14.15], [8.775, 2.971, 16.579], [7.749, 8.847, 8.973], [8.149, 5.631, 13.34], [5.302, 1.007, 10.41], [1.142, 6.987, 11.692], [9.06, 3.06, 6.759], [9.16, 4.525, 7.403], [2.323, 1.757, 8.63], [10.354, 3.811, 11.545], [5.869, 3.692, 12.248], [2.382, 6.642, 10.708], [2.502, 4.258, 5.4], [5.231, 5.897, 5.622], [8.792, 7.879, 9.75], [9.481, 5.18, 11.159], [0.892, 1.212, 9.151], [1.892, 6.64, 9.192], [4.742, 8.195, 11.572], [9.128, 4.574, 14.138], [6.396, 6.218, 6.766], [2.849, 9.853, 12.908], [6.425, 4.864, 7.703], [9.197, 1.808, 7.792], [9.06, 9.428, 15.339], [5.918, 7.503, 7.622], [6.14, 3.351, 7.126], [2.119, 2.193, 7.077], [5.834, 2.175, 8.196], [2.878, 2.925, 9.609], [3.899, 4.96, 6.049], [1.688, 9.591, 11.77], [10.445, 3.09, 5.818], [4.702, 3.563, 6.377], [5.755, 8.38, 10.328], [1.454, 3.611, 11.674], [3.176, 5.284, 10.869], [9.76, 3.518, 13.018], [3.403, 7.84, 10.781], [2.978, 3.703, 11.035], [4.361, 3.287, 11.735], [8.901, 0.847, 10.19], [7.493, 2.953, 6.244], [1.589, 2.623, 15.218], [8.005, 7.135, 10.968], [10.101, 8.608, 10.334], [4.084, 9.002, 17.525], [9.209, 6.753, 8.61], [0.376, 6.528, 6.792], [5.028, 0.92, 8.86], [10.048, 8.684, 12.987], [9.854, 1.72, 9.275], [5.696, 10.062, 8.36], [9.309, 6.097, 7.162], [1.32, 4.409, 7.773], [1.495, 1.142, 14.562], [7.468, 9.885, 21.63], [0.494, 9.893, 18.108], [2.215, 2.149, 23.396], [5.719, 3.521, 21.92], [4.063, 5.92, 18.6], [4.374, 9.608, 12.335], [3.97, 6.104, 23.023], [2.264, 8.71, 19.789], [2.218, 3.519, 21.923], [4.191, 10.094, 19.233], [9.218, 8.771, 21.923], [5.707, 0.854, 19.256], [5.721, 4.959, 23.447], [7.292, 1.997, 19.325], [0.447, 7.899, 18.891], [7.467, 7.359, 21.439], [0.47, 6.106, 23.023], [0.465, 7.358, 21.439], [9.218, 7.4, 23.396], [5.622, 8.683, 19.794], [2.593, 8.709, 16.168], [5.72, 10.209, 23.446], [0.316, 4.1, 18.963], [3.469, 6.9, 15.89], [4.185, 2.732, 17.354], [9.031, 3.534, 19.822], [2.215, 7.399, 23.398], [0.581, 2.139, 18.292], [2.217, 8.77, 21.924], [7.47, 6.106, 23.022], [3.963, 7.358, 21.44], [2.626, 0.886, 13.41], [0.468, 0.856, 23.021], [0.468, 9.883, 21.633], [0.554, 0.7, 19.589], [3.022, 5.279, 13.958], [2.217, 3.696, 19.872], [7.235, 9.637, 17.511], [0.464, 2.107, 21.437], [8.974, 0.788, 19.129], [5.36, 5.156, 16.166], [4.733, 6.072, 14.306], [7.538, 8.261, 19.024], [9.218, 10.209, 23.446], [3.962, 2.107, 21.437], [2.264, 2.098, 17.144], [0.47, 4.635, 21.634], [2.219, 10.208, 23.447], [5.832, 7.7, 15.418], [5.716, 2.15, 23.392], [8.213, 3.626, 15.145], [5.238, 6.821, 17.161], [2.221, 4.958, 23.448], [3.969, 0.856, 23.021], [9.216, 2.15, 23.392], [3.969, 4.634, 21.633], [5.716, 7.4, 23.395], [9.219, 3.521, 21.921], [5.65, 4.29, 13.744], [7.469, 0.857, 23.019], [3.968, 9.883, 21.633], [1.966, 0.301, 15.938], [2.604, 0.845, 18.913], [5.718, 8.771, 21.922], [3.959, 4.025, 18.927], [7.464, 2.11, 21.436], [9.7, 4.107, 17.221], [9.188, 10.126, 17.226], [9.22, 4.959, 23.446], [9.192, 8.016, 17.667], [7.469, 4.636, 21.631], [0.113, 6.002, 18.858], [9.282, 1.469, 16.341], [9.318, 8.712, 19.925], [6.879, 2.476, 12.343], [9.494, 6.244, 16.875], [3.564, 7.244, 19.715], [6.673, 9.674, 15.211], [6.9, 6.552, 18.347], [1.23, 7.559, 16.939], [0.081, 0.597, 13.946], [7.354, 2.805, 17.416], [7.328, 5.017, 19.591], [5.816, 2.965, 15.674], [7.148, 0.659, 11.4], [9.15, 4.732, 9.367], [1.75, 5.36, 15.642], [5.847, 3.621, 19.74]]}, "notes_on_the_results": {"known_limit": "Where our DFT code holds a lanthanide's 4f shell in the core, it uses pslibrary's PAW files with an added f projector. That projector was set by agreement with VASP, so a repeat in VASP isn't wholly independent. "}, "run_times": ["melt and quench of 2 cells with the learned potential PET-MAD, 64 runs (160 atoms): 2,082 to 7,195 s each on 4 vCPUs (AMD EPYC, Intel Xeon).", "r²SCAN relaxation in our DFT code, 128 runs (160 atoms): 103 to 866 s each on 16 vCPUs (AMD EPYC, Intel Xeon).", "HSE06 single point in our DFT code, 4 runs (160 atoms): 633 to 886 s each on 16 vCPUs (AMD EPYC, Intel Xeon)."]}